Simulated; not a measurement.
{"series": "Knocking Ti, kicked with any ligands of its own, off bare TiN(100), along the normal, after a modification (4 in the cell, or 5.6 per nm²)", "what_changes": "the modifier, and with it the site", "about": "These values are gathered from the members' own records, and the series may have further members that aren't given here. A pair of members is compared in the methods that have both. The methods disagree on it if two put it in opposite orders, each by more than any stated margin, and it's otherwise too close to tell if one is within that margin. Signs are counted likewise. A percentage is null where the mean size is within the margin. Agreement between methods doesn't show that they're right.", "quantities": [{"quantity": "the least kick that takes it off, in eV", "methods_and_checks": ["Molecular dynamics in r²SCAN in VASP, on few k-points, with each threshold found to within 3%. Where surfaces are compared, each has one site, chosen for its few bonds to the host, and beside a foreign atom if any is. It needn't be the easiest site. A group's atoms all get the same velocity, and the threshold for a recoil of just one of them could be quite different. A sample was searched again in other functionals. Three thresholds in r²SCAN were checked against electron-beam damage. A threshold's largest part is the energy to free an atom, which was checked by 24 elements' cohesive energies, without zero-point or spin–orbit terms. In r²SCAN those are a mean of 0.36 eV (6%) off, and the differences between elements 0.51 eV (25%), of which 94% have the right sign. The three thresholds meet the marks that were set beforehand, and those differences miss theirs, of 20%. Neither check has a surface of this sort, so it's unchecked."], "members": [{"member": "N replaced by 2 O: Ti from atom 53, with 5 bonds to N and O", "r²SCAN": 14.4}, {"member": "N replaced by 3 Cl: TiCl₃ from atom 49, with 2 bonds to Cl", "note": "TiCl₄ leaves. Its own record lists doubts.", "r²SCAN": 0.749}, {"member": "N replaced by 3 F: TiF from atom 48, with 4 bonds to F and N", "r²SCAN": 9.15}, {"member": "N replaced by O: Ti from atom 40, with 5 bonds to N and O", "r²SCAN": 7.63}, {"member": "added Cl: TiCl from atom 48, with 5 bonds to N", "r²SCAN": 8.23}, {"member": "added F: TiF from atom 49, with 5 bonds to N", "r²SCAN": 8.26}, {"member": "added H: TiH from atom 51, with 5 bonds to H and N", "r²SCAN": 8.41}]}, {"quantity": "the frozen removal energy, in eV", "methods_and_checks": ["In VASP, on few k-points. The energy to take the kicked atoms far away with every atom frozen, theirs and the slab's, as single points on the r²SCAN structure. The slab and the free atoms are each neutral, and each the lowest that a few starting spins led to. The other methods start from r²SCAN's electronic states, and only rVV10 has long-range dispersion. Nothing relaxes, so it's more than a desorption energy. It can't be measured."], "members": [{"member": "N replaced by 2 O: Ti from atom 53, with 5 bonds to N and O", "r²SCAN": 15.33, "r²SCAN+rVV10": 15.57, "PBEsol": 16.1, "RPBE": 14.07}, {"member": "N replaced by 3 Cl: TiCl₃ from atom 49, with 2 bonds to Cl", "note": "Its own record lists doubts.", "r²SCAN": 2.8, "r²SCAN+rVV10": 3.17, "PBEsol": 3.01, "RPBE": 2.15}, {"member": "N replaced by 3 F: TiF from atom 48, with 4 bonds to F and N", "r²SCAN": 8.45, "r²SCAN+rVV10": 8.73, "PBEsol": 9.14, "RPBE": 7.49}, {"member": "N replaced by O: Ti from atom 40, with 5 bonds to N and O", "r²SCAN": 7.81, "r²SCAN+rVV10": 8.13, "PBEsol": 9.33, "RPBE": 7.4}, {"member": "added Cl: TiCl from atom 48, with 5 bonds to N", "r²SCAN": 8.04, "r²SCAN+rVV10": 8.49, "PBEsol": 9.08, "RPBE": 7.19}, {"member": "added F: TiF from atom 49, with 5 bonds to N", "r²SCAN": 8.2, "r²SCAN+rVV10": 8.55, "PBEsol": 9.12, "RPBE": 7.4}, {"member": "added H: TiH from atom 51, with 5 bonds to H and N", "r²SCAN": 7.8, "r²SCAN+rVV10": 8.13, "PBEsol": 9.05, "RPBE": 7.16}], "agreement": {"margin": 0.1, "all methods": {"on_each_member's_sign": {"agree": 7, "disagree": 0}, "on_each_pair's_order": {"agree": 11, "disagree": 3, "too_close_to_tell": 7}}, "r²SCAN+rVV10 against r²SCAN": {"on_each_member's_sign": {"agree": 7, "disagree": 0}, "on_each_pair's_order": {"agree": 19, "disagree": 0, "too_close_to_tell": 2}, "mean_difference": 0.334, "mean_absolute_difference_as_percent_of_the_mean_size": 4.0, "mean_absolute_difference_in_changes_between_members_as_percent_of_their_mean_size": 2.1}, "PBEsol against r²SCAN": {"on_each_member's_sign": {"agree": 7, "disagree": 0}, "on_each_pair's_order": {"agree": 11, "disagree": 3, "too_close_to_tell": 7}, "mean_difference": 0.914, "mean_absolute_difference_as_percent_of_the_mean_size": 11.0, "mean_absolute_difference_in_changes_between_members_as_percent_of_their_mean_size": 13.5}, "RPBE against r²SCAN": {"on_each_member's_sign": {"agree": 7, "disagree": 0}, "on_each_pair's_order": {"agree": 15, "disagree": 1, "too_close_to_tell": 5}, "mean_difference": -0.796, "mean_absolute_difference_as_percent_of_the_mean_size": 9.5, "mean_absolute_difference_in_changes_between_members_as_percent_of_their_mean_size": 8.6}}}]}